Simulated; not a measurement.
{"formula": "NaCeAu2P2", "space_group": "P-3m1", "property": "optical response and colour of a metal", "method": {"name": "r²SCAN", "program": "dft", "known_error": "In our tests on 21 metals, its reflectance near 633 nm missed the measured one by 4 percentage points in the median, but by 19 to 28 in copper, TiN and AuAl₂, and in an earlier test by 38 in VN."}, "notes": ["The spectrum is that of independent particles, without local fields or spin–orbit coupling. The free electrons' damping isn't calculated, but taken as 0.1 eV. The transitions between bands are smeared by 0.1 eV, and their lifetimes, which would smooth peaks and dips, are left out.", "A reflectance is a flat surface's at normal incidence, and the colour is that of its mirror reflection in daylight. They and ε are means over polarisations. The film is free-standing and has that mean ε, and the sunlight is AM1.5G. The sphere is far smaller than the wavelength, and a value for a range is a mean over photon energy.", "r²SCAN puts the filled d bands of Au too high, so any transitions from them begin too low, in a true metal by some tenths of an eV. These are the figures of the magnetic order that is given, and can change much with that order. The plasma energy and colour can be far off if the moments are false. Correlation, which makes the electrons of a narrow f band heavier, is left out, so the real plasma energies are probably lower. r²SCAN misplaces the f levels of Ce, so the transitions from or to them are unreliable.", "The remaining notes are on the crystal's structure and ground state.", "r²SCAN leaves the 4f electron of trivalent Ce at the Fermi level, which can make an insulator a metal. A partly filled 4f shell has several states in r²SCAN, and a calculation can end in one that is up to 0.1 eV per atom above the lowest.", "r²SCAN can give a metal moments that are too large, or that the real one lacks, and can choose the wrong order."], "caution": "Some of these results are doubtful; see the notes after them.", "structure": {"cell": {"a": 4.27, "c": 8.021}, "sites": [["Na", "1a", 0, 0, 0], ["Ce", "1b", 0, 0, 0.5], ["Au", "2d", "1/3", "2/3", 0.2409], ["P", "2d", "1/3", "2/3", 0.7306]], "relaxed_in": "r²SCAN", "starting_structure": "a calculated one, made by putting other elements into a structure from the Materials Project or the Crystallography Open Database and relaxing it with the learned potential PET-OMat"}, "values": {"unscreened_plasma_energy_of_free_electrons_eV": null, "polarisation_of_plasmon_and_onset": "none, as they are those of the mean ε", "lowest_plasmon_eV": null, "interband_onset_eV": null, "reflectance_percent": {"450 nm": 41, "550 nm": 43, "633 nm": 43, "650 nm": 43}, "permittivity_at_633_nm": {"ε1": 12, "ε2": 15}, "interband_ε2": {"0.5 eV": 9.1, "0.75 eV": 6.1, "1 eV": 5.8, "1.25 eV": 11, "1.5 eV": 12, "2 eV": 15, "3 eV": 13, "5 eV": 7.2}, "colour_CIELAB": {"L*": 72, "a*": -1, "b*": 2, "C*": 2}, "sunlight_absorbed_by_an_opaque_piece_percent": 59, "daylight_through_a_10_nm_film_percent": 28, "width_of_hyperbolic_range_eV": 0.0, "absorption_of_a_small_sphere_in_water_um2_per_um3": {"400 to 700 nm": 12, "700 to 1350 nm": 2.8}, "mean_interband_ε2_from_800_to_2500_nm": 8.2}, "ground_state": {"method": "r²SCAN", "program": "dft", "energy_above_hull_meV_per_atom": 0, "magnetic_order": "ferromagnetic", "kind_of_order_is_decided_in_this_method": false}, "notes_on_the_results": {"notes": ["In this method it is a semimetal, whose few free carriers depend on how the Fermi level is smeared. Their plasma energy comes out about 1.3 eV (1.4 across c and 1.0 along c), which is too rough to count as a value, and the plasmon gets none either.", "Up to 8 eV, the mean ε₂ of the transitions between bands has a local peak of 16 at 2.2 eV. It is already over 1 at 0.3 eV, the lowest energy that is looked at, so no onset is given.", "At 633 nm, depending on the polarisation, it reflects 45% across c and 39% along c, a contrast of 7 points by the unrounded values.", "The absorption of a small sphere of it in water has no strong, clear peak between 0.5 and 5 eV, but rises to 54 μm² per μm³ by 5 eV. The sphere's plasmon needs ε₁ near −3.5 and a small ε₂.", "From 4.12 eV to 8 eV, the highest that is looked at, ε₁ is negative for one polarisation and positive for another, and that is the widest of several such stretches. But to count as hyperbolic it has to be larger in size than ε₂ in both, and no such range is 0.05 eV wide. Within that stretch it comes nearest at 4.36 eV, where ε is −2.8 + 9.4i across c and 2.4 + 5.5i along c.", "The remaining notes are on the crystal's structure and ground state.", "The magnetic order is undecided, since the lowest states are too close to rank with confidence."]}, "run_times": {"this_property": ["r²SCAN single point with independent-particle optics (6 atoms, 864 k-points, 49 empty bands, k·p interpolation between the k-points, spin-polarised): 13 min on 16 vCPUs (Intel Xeon)."]}}